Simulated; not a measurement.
{"formula": "LiAgP2S6", "space_group": "C2/c", "property": "refractive index and optical absorption", "method": {"name": "r²SCAN by independent particles, moved to HSE06's gap, without excitons, local fields, phonons or spin–orbit coupling", "program": "dft", "known_error": "In our tests on 54 crystals with direct gaps over 1.2 eV, it missed the refractive index measured below the gap by 3% on average, while Abbe numbers were about a quarter too high, and absorption near the edge was often only half the measured."}, "notes": ["The onsets share the error of HSE06's gap. In our tests on 80 compounds of Cu or Ag, HSE06 missed the measured gap by 0.35 eV on average, and was usually too narrow.", "The remaining notes are on the crystal's structure and ground state.", "r²SCAN puts Cu's and Ag's filled d levels too high, so such a compound's gap is typically 0.6 to 1.1 eV too narrow, and can close."], "caution": "The crystal's structure or ground state is in some doubt; see the notes after the results.", "values": {"refractive_index_at_long_wavelengths": 2.45, "electronic_permittivity": 6.0, "refractive_index_at_589_nm": 2.62, "refractive_index_at_589_nm_by_polarisation": {"along b": 2.58, "at 41° from a": 2.59, "at 21° from c": 2.7}, "birefringence_at_long_wavelengths": 0.084, "birefringence_at_589_nm": 0.12, "abbe_number": 9.6, "onset_of_direct_absorption_at_1_per_μm_eV": 2.93, "onset_above_band_gap_eV": 0.23, "onset_of_direct_absorption_at_10_per_μm_eV": 3.13, "direct_absorption_at_589_nm_per_μm": 0, "efficiency_of_an_ideal_solar_cell_0.5_μm_thick_by_direct_absorption_percent": 5.1}, "structure": {"cell": {"a": 12.435, "b": 11.765, "c": 6.127, "beta": 110.03}, "sites": [["Li", "4e", 0, 0.1445, 0.25], ["Ag", "4e", 0, 0.7223, 0.25], ["P", "8f", 0.2159, 0.4186, 0.2569], ["S", "8f", 0.1161, 0.0726, 0.6487], ["S", "8f", 0.1446, 0.2674, 0.1385], ["S", "8f", 0.1383, 0.4471, 0.5173]], "relaxed_in": "r²SCAN", "starting_structure": "a calculated one from the Alexandria database"}, "ground_state": {"method": "r²SCAN", "program": "dft", "energy_above_hull_meV_per_atom": 59, "magnetic_order": "none"}, "notes_on_the_results": {"notes": ["Every transition is moved up by 0.72 eV, which makes the least direct gap 2.87 eV, as in HSE06. The band gap in HSE06 is 2.70 eV, and without phonons nothing is absorbed between the two.", "The transition across r²SCAN's least direct gap, at Γ, is weak: its Kane energy 2|p|²/m is 0.06 eV, as a mean over polarisations. The first transition at that point whose mean Kane energy is 1 eV or more lies 0.64 eV higher.", "The polarisations' onsets lie close together: their spread, from where one reaches 1 per μm to where all do, is 0.08 eV.", "Up to 10 eV, the mean ε₂, smoothed by 0.1 eV, has peaks of 7.9 at 5.1 eV and 7.2 at 9.3 eV.", "Sunlight (AM1.5G) offers 4.0 mA/cm² above the band gap of 2.70 eV, of which a film 500 nm thick on a mirror, with no reflection at its front, absorbs 2.3 by direct transitions. With only the radiative loss of a perfect absorber with that gap, a film's efficiency would be 5.1%.", "The remaining notes are on the crystal's structure and ground state.", "The crystal's relaxation moved far from the starting structure."]}, "run_times": {"this_property": ["HSE06 single point with band energies (20 atoms, 24 k-points, bands at 4 k-points): 35 s on 16 vCPUs (Intel Xeon).", "r²SCAN single point with independent-particle optics (20 atoms, 40 k-points, 20-point k-mesh for the optics, 148 bands, k·p interpolation between the k-points): 91 s on 4 vCPUs (Intel Xeon).", "r²SCAN single point with independent-particle optics (20 atoms, 40 k-points, 1 k-point for the optics, 33 empty bands): 25 s on 4 vCPUs (Intel Xeon).", "Together these used 17 vCPU-minutes."]}}